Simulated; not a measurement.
{"formula": "La2NiRh4Sn3", "space_group": "P-4m2", "property": "plasma frequency and Fermi velocity", "method": {"name": "r²SCAN", "program": "The DFT code and BoltzTraP2 26.3.1", "known_error": "In our tests on 28 metals, its plasma frequencies missed the measured ones by 13% in the median and were mostly too high, most of all in the magnets Fe and FeSn, at 1.7 and 2.6 times the measured."}, "notes": ["BoltzTraP2 interpolated the bands from 252 irreducible k-points. The sums over the Fermi surface are at 300 K, without spin–orbit coupling. The plasma frequency is Drude's, unscreened. All electrons are taken to have one mean free path λ, which isn't calculated. Correlations that make electrons heavier are left out.", "These are the figures of the magnetic order that is given, and can change much with that order.", "The remaining notes are on the crystal's structure and ground state.", "r²SCAN can give a metal moments that are too large, or that the real one lacks, and can choose the wrong order."], "caution": "The crystal's structure or ground state is in some doubt; see the notes after the results.", "structure": {"cell": {"a": 4.363, "c": 10.894}, "sites": [["La", "2g", 0, 0.5, 0.2398], ["Ni", "1a", 0, 0, 0], ["Rh", "1c", 0.5, 0.5, 0.5], ["Rh", "1d", 0, 0, 0.5], ["Rh", "2g", 0, 0.5, 0.8709], ["Sn", "1b", 0.5, 0.5, 0], ["Sn", "2g", 0, 0.5, 0.6305]], "relaxed_in": "r²SCAN", "starting_structure": "a calculated one from the Alexandria database"}, "values": {"plasma_frequency_eV": 2.8, "rms_fermi_velocity_1e5_m_per_s": 3.18, "resistivity_times_mean_free_path_1e-16_ohm_m2": 21.8, "lowest_plasma_frequency_eV": 1.89, "highest_plasma_frequency_eV": 3.16, "resistivity_times_mean_free_path_along_best_axis_1e-16_ohm_m2": 17.5, "resistivity_times_mean_free_path_along_worst_axis_1e-16_ohm_m2": 43.1, "spin_polarisation_of_current_percent": 36}, "ground_state": {"method": "r²SCAN", "program": "dft", "energy_above_hull_meV_per_atom": 77, "magnetic_order": "ferromagnetic", "kind_of_order_is_decided_in_this_method": false}, "notes_on_the_results": {"notes": ["The plasma frequency is 3.16 eV in the ab plane and 1.89 along c, with a root mean square of 2.80.", "The resistivity times λ is 17.5 × 10⁻¹⁶ Ω m² in the ab plane and 43.1 along c, with a harmonic mean of 21.8.", "The mean plasma frequency is 2.31 eV for the majority spin and 1.59 eV for the minority spin, which add in squares. In these sums the two spins have 0.26 and 0.36 states per eV and atom, with root-mean-square velocities of 4.05 and 2.36 × 10⁵ m/s. With one relaxation time, the current's spin polarisation is 36%, in favour of the majority spin.", "The remaining notes are on the crystal's structure and ground state.", "The magnetic order is undecided, since the lowest states are too close to rank with confidence."]}, "run_times": {"this_property": ["r²SCAN single point with band energies, 5 runs (10 atoms, 512 k-points, spin-polarised): from 29 s (bands at 50 k-points) to 88 s (bands at 320 k-points) on 16 vCPUs (AMD EPYC), summing to 4.3 min.", "BoltzTraP2, band interpolation and Boltzmann transport, 3 runs (10 atoms, 17 bands): from 5 s (50 irreducible k-points) to 5 s (252 irreducible k-points) on 4 vCPUs (Intel Xeon), summing to 15 s.", "Together these used 70 vCPU-minutes."]}}